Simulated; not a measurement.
{"formula": "Rb4SiSe4", "space_group": "P4_2/nmc", "property": "refractive index and optical absorption", "method": {"name": "r²SCAN+rVV10 by independent particles, moved to HSE06's gap, without excitons, local fields, phonons or spin–orbit coupling", "program": "dft", "known_error": "In our tests on 54 crystals with direct gaps over 1.2 eV, it missed the refractive index measured below the gap by 3% on average, while Abbe numbers were about a quarter too high, and absorption near the edge was often only half the measured."}, "notes": ["The onsets share the error of HSE06's gap. In our tests on 150 semiconductors to which it gave 1 to 4 eV, HSE06 missed the measured gap by 0.3 eV on average, and was up to about 1 eV too narrow in ionic ones.", "The remaining notes are on the crystal's structure and ground state.", "The gap in r²SCAN+rVV10 is typically 20 to 30% too narrow, by our tests."], "caution": "Some of these results are doubtful; see the notes after them.", "structure": {"origin_choice": 2, "cell": {"a": 9.406, "c": 7.09}, "sites": [["Rb", "8g", 0.25, 0.026, 0.5916], ["Si", "2a", 0.75, 0.25, 0.75], ["Se", "8g", 0.25, 0.5465, 0.0725]], "relaxed_in": "r²SCAN+rVV10", "starting_structure": "a calculated one from the Alexandria database"}, "values": {"refractive_index_at_long_wavelengths": 1.95, "electronic_permittivity": 3.8, "refractive_index_at_589_nm": 2.03, "refractive_index_at_589_nm_by_polarisation": {"across c": 2.03, "along c": 2.02}, "birefringence_at_long_wavelengths": 0.015, "birefringence_at_589_nm": 0.018, "abbe_number": 16, "onset_of_direct_absorption_at_1_per_μm_eV": 3.66, "onset_above_band_gap_eV": 0.49, "onset_of_direct_absorption_at_10_per_μm_eV": 4.19, "direct_absorption_at_589_nm_per_μm": 0, "efficiency_of_an_ideal_solar_cell_0.5_μm_thick_by_direct_absorption_percent": 0.9}, "ground_state": {"method": "r²SCAN+rVV10", "program": "dft", "energy_above_hull_meV_per_atom": 20, "magnetic_order": "none"}, "notes_on_the_results": {"notes": ["Every transition is moved up by 0.57 eV, which makes the least direct gap 3.17 eV, as in HSE06. That is also its band gap.", "The transition across r²SCAN+rVV10's least direct gap, at Γ, is weak: its Kane energy 2|p|²/m is 0.12 eV, as a mean over polarisations (0.17 across c and 0.00 along c). That is summed over the 2 transitions within about 0.03 eV of the lowest. The first transition at that point whose mean Kane energy is 1 eV or more lies 0.56 eV higher.", "Direct absorption that is under 1 per μm, but can still matter in a thick piece, begins at the least direct gap of 3.17 eV.", "Some polarisation reaches 1 per μm at 3.59 eV, and at 3.71 eV all of them do, a spread of 0.12 eV. By axis, it is first reached at 3.59 eV across c and 3.71 eV along c.", "Up to 10 eV, the mean ε₂, smoothed by 0.1 eV, has peaks of 6.0 at 6.8 eV and 4.4 at 7.7 eV.", "Sunlight (AM1.5G) offers 1.1 mA/cm² above the band gap of 3.17 eV, of which a film 500 nm thick on a mirror, with no reflection at its front, absorbs 0.4. With only the radiative loss of a perfect absorber with that gap, a film's efficiency would be 0.9%.", "Spin–orbit coupling, which is left out, narrows the band gap by 0.06 eV, and may move the onsets by as much.", "The remaining notes are on the crystal's structure and ground state.", "The crystal lies 20 meV per atom above another structure of this formula, one built by analogy with a form of Cs₄SiSe₄, in space group P-43n."]}, "run_times": {"this_property": ["HSE06 single point with band energies (18 atoms, 16 k-points, bands at 2 k-points): 21 s on 32 vCPUs (AMD EPYC).", "r²SCAN+rVV10 single point with independent-particle optics (18 atoms, 36 k-points, 211 bands, k·p interpolation between the k-points): 2.5 min on 4 vCPUs (Intel Xeon).", "r²SCAN+rVV10 single point with independent-particle optics (18 atoms, 36 k-points, 1 k-point for the optics, 43 empty bands): 60 s on 4 vCPUs (Intel Xeon).", "Together these used 25 vCPU-minutes."]}}